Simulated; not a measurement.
{"formula": "Ba4GeSiS8", "space_group": "Pmc2_1", "property": "spin–orbit splittings at the band edges", "method": {"name": "r²SCAN with spin–orbit coupling", "program": "dft", "known_error": "In our tests on 11 semiconductors with no atom heavier than tellurium, r²SCAN's split-off energies were typically 5% under the measured ones (in Carrier and Wei, arXiv:cond-mat/0403409), while its gaps are usually too narrow, and its spin splittings have had only one test against measurement (Sakano et al., arXiv:1205.3005)."}, "notes": ["The bands, and so the gap, were made self-consistent with spin–orbit coupling, with no atom moved.", "The remaining notes are on the crystal's structure and ground state.", "The gap in r²SCAN+rVV10 is typically 20 to 30% too narrow, by our tests."], "values": {"r²SCAN_gap_without_the_coupling_eV": 2.95, "r²SCAN_gap_with_the_coupling_eV": 2.94, "valence_top_at": "Γ", "conduction_bottom_at": "Γ", "valence_spin_splitting_meV": 7, "valence_spin_splitting_coefficient_α_eV_Å": 0.16, "conduction_spin_splitting_meV": 0, "conduction_spin_splitting_coefficient_α_eV_Å": "under 0.05"}, "structure": {"cell": {"a": 6.797, "b": 12.151, "c": 8.944}, "sites": [["Ba", "2a", 0, 0.0796, 0], ["Ba", "2a", 0, 0.3285, 0.3545], ["Ba", "2b", 0.5, 0.1569, 0.6138], ["Ba", "2b", 0.5, 0.4207, 0.9607], ["Ge", "2a", 0, 0.3256, 0.7518], ["Si", "2b", 0.5, 0.1742, 0.2118], ["S", "2a", 0, 0.1539, 0.6685], ["S", "2a", 0, 0.3478, 0.9954], ["S", "2b", 0.5, 0.1542, 0.9765], ["S", "2b", 0.5, 0.3389, 0.2894], ["S", "4c", 0.2469, 0.1003, 0.3036], ["S", "4c", 0.2659, 0.3944, 0.6524]], "relaxed_in": "r²SCAN+rVV10", "starting_structure": "a calculated one from the Materials Project"}, "ground_state": {"method": "r²SCAN+rVV10", "program": "dft", "energy_above_hull_meV_per_atom": 10, "magnetic_order": "none"}, "notes_on_the_results": {"notes": ["Without the coupling, neither edge is a threefold level that lies clear of the other bands, so no split-off energy is given.", "Spins at the valence edge: the band's two branches lie 6.6 meV apart. The edge lies 0.039 Å⁻¹ from Γ, where time reversal makes them meet, and under 1 meV higher than the band there. Near Γ they part by 2αk, with a linear coefficient α of 0.16 eV Å along [1 0 0] and next to nothing across it. The spins keep mostly to one axis, along [0 1 0]. Their component along it makes up 98% of their squared length, with each direction of k weighted by its splitting squared. Rashba's pattern makes up 64% of the spins' squared length, with the same weights.", "Spins at the conduction edge: the band's two branches lie within 1 meV of each other. Near Γ they have no splitting that is linear in k, or one with a coefficient under 0.05 eV Å. The fit gives about 0.012, which is too small to be resolved here."]}, "run_times": {"this_property": ["r²SCAN single point (28 atoms, 18 k-points): 33 s on 4 vCPUs (AMD EPYC).", "r²SCAN single point (28 atoms, 48 k-points): 23 s on 16 vCPUs (AMD EPYC).", "r²SCAN single point with band energies, 2 runs (28 atoms, 18 k-points): 38 s (bands at 24 k-points) and 44 s (bands at 44 k-points) on 16 vCPUs.", "r²SCAN+SOC single point with band energies (28 atoms, 18 k-points, with a search for the band edges over many further k-points): 5.1 min on 16 vCPUs (AMD EPYC).", "Together these used 1.9 vCPU-hours."]}}